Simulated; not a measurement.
{"formula": "ZrSe3", "space_group": "P2_1/m", "property": "electronic permittivity and Born charges", "method": {"name": "HSE06 perturbation theory, with the ions held, on the structure from r²SCAN+rVV10", "program": "dft", "known_error": "In our tests of HSE06 on 19 crystals without moments, the electronic permittivity was typically 2% from the measured one, and at worst 35% too low."}, "notes": ["The structure's stability wasn't tested in HSE06."], "caution": "Some of these results are doubtful; see the notes after them.", "structure": {"cell": {"a": 5.438, "b": 3.762, "c": 9.494, "beta": 97.56}, "sites": [["Zr", "2e", 0.2144, 0.25, 0.3435], ["Se", "2e", 0.0445, 0.25, 0.8267], ["Se", "2e", 0.6141, 0.25, 0.8326], ["Se", "2e", 0.737, 0.25, 0.4456]], "relaxed_in": "r²SCAN+rVV10", "starting_structure": "a measured one from the Crystallography Open Database"}, "values": {"electronic_permittivity": null, "refractive_index": null, "principal_refractive_indices": null, "birefringence": null, "reflectance_below_the_gap": null, "electronic_polarisability_Å3_per_formula_unit": null, "electronic_permittivity_tensor": null, "born_charges_e": null}, "ground_state": {"method": "r²SCAN+rVV10", "program": "dft", "energy_above_hull_meV_per_atom": 0, "magnetic_order": "none"}, "notes_on_the_results": {"notes": ["The numbers that follow are only as calculated, and are too unsure to count as results. The response to a field didn't converge with the k-points of our usual mesh, and no finer one was run.", "Electronic permittivity ε∞, with the ions held: 9.18 along b, and from 5.99 to 9.65 in the plane of a and c, with a mean of 8.27. Well below the gap and above the vibrations, the mean gives a refractive index of 2.876, and the birefringence is 0.660. Light that passes straight through the layers has indices of 3.030 and 3.106, which differ by 0.077.", "Born charges in e, as means over directions: Zr +3.40 (principal values +1.98, +2.69 and +5.54), Se1 −0.79 (principal values −1.56, −0.76 and −0.07), Se2 −0.73 (principal values −1.61, −0.66 and +0.08), Se3 −1.88 (principal values −2.37, −2.15 and −1.11).", "Where the gap without exact exchange is narrow or closed, as it is here, HSE06's electronic permittivity can be far off.", "The remaining notes are on the crystal's structure and ground state.", "At its size, the gap in r²SCAN+rVV10 is typically 20 to 40% too narrow, by our tests, and can be under half the real one."]}, "run_times": {"this_property": ["HSE06 single point (8 atoms, 48 k-points): 98 s on 16 vCPUs (AMD EPYC).", "HSE06 DFPT permittivity and Born charges with their ground state (8 atoms, 48 k-points): 11 min on 16 vCPUs (AMD EPYC).", "Together these used 3.4 vCPU-hours."]}}